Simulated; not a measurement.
{"series": "H that takes the H off one passivated site (at H108, a dangling bond on As, backed by two Ga and one As) in a stack of Al₂O₃ on As-terminated GaAs(001), by that H", "what_changes": "that H", "about": "These values are gathered from the members' own records, and the series may have further members that aren't given here. A pair of members is compared in the methods that have both. The methods disagree on it if two put it in opposite orders, each by more than any stated margin, and it's otherwise too close to tell if one is within that margin. Signs are counted likewise. A percentage is null where the mean size is within the margin. Agreement between methods doesn't show that they're right.", "quantities": [{"quantity": "the barrier from the start, in eV", "methods_and_checks": ["Plane-wave PAW DFT, with waves that fade out about a cutoff of 510 eV and end at 561, the one k-point (¼, ¼, ¼) and 0.01 eV of Gaussian smearing. A learned potential proposed each route, and r²SCAN and HSE06 each relaxed its ends and its elastic band, unless a member's note says otherwise. The other hybrids are single points on HSE06's path, and the other functionals on r²SCAN's. Each member has its own lowest route, so the partner atoms can differ, as well as what the series changes. A route has a start and an end. Each is this route's own local minimum, with the reactants or the products side by side, and their lowest form can lie well under it. A site alone was relaxed once from the clean stack's structure, with no search for lower forms. Against 10 measured activation energies of H₂'s reaction with dangling bonds and of the H's loss, with zero-point terms, HSE06 was 0.35 eV off on average (16% of their size). That missed our marks, but beat predicting no change between like cases. The others' mean misses were: HISS 0.36 eV (17%), r²SCAN 0.39 eV (18%). At the Si and Ge of a channel, its barriers counted from H₂ in the gas were on average 0.33 eV too low (21%), and its energies to free an H atom 0.48 eV too high (18%). Some of the measured barriers count from H₂ dissolved in the oxide, which could move that first error by 0.1 eV (6%) either way. Those are all in Si, SiGe, SiC or SiO₂, and no other material's, passivant's or step's energy was checked. For Al₂O₃ on As-terminated GaAs(001), the HSE06 barrier for holes from GaAs into amorphous Al₂O₃, as a mean over its interfaces, is 1.01 eV (36%) over the median of 3 laboratories' measurements, which span 0.7 eV. For Al₂O₃ on As-terminated GaAs(001), the HSE06 barrier for electrons from the valence edge of GaAs into amorphous Al₂O₃, as a mean over its interfaces, is 1.87 eV (54%) under the median of 2 laboratories' measurements. On Al₂O₃ on As-terminated GaAs(001): Its faces' As was allowed to bond to the film's metal but not to O, which sets a large dipole. Eight As atoms there are threefold. In HSE06 the film's bands, and probably its defects' levels with them, lie 1.0 eV lower against the channel than on a cation-terminated (001) face, and the barrier for electrons is 0.4 eV in place of 1.4. Measured barriers are nearer the latter."], "members": [{"member": "H in a bond of the channel, with the charge +1", "note": "The step is As–H + H in a bond of the channel → bare As + H₂, in a cell of charge +1. In HSE06 and r²SCAN H244 starts on As2 alone, and not midway in a bond. In HSE06 and r²SCAN the program warned that an end may lie above its minimum, which would make the barrier from it too low. In r²SCAN the path dips at least 0.05 eV under its end on that side of the top, so the barrier from that dip is higher."}, {"member": "a proton on an anion", "note": "The step is As–H + H on an anion → bare As + H₂, in a cell of charge +1. In HSE06 and r²SCAN the step between the relaxed ends differs from its name, as As6–H107 also forms. In HSE06 and r²SCAN the program warned that an end may lie above its minimum, which would make the barrier from it too low. In HSE06 the path passes a well of at least 0.96 eV, so it is more than one step, and only one of its tops was climbed. In HSE06 the path dips at least 0.62 eV under its end on that side of the top, so the barrier from that dip is higher. In r²SCAN the path passes a well of at least 0.62 eV, so it is more than one step, and only one of its tops was climbed. In r²SCAN the path dips at least 0.60 eV under its end on that side of the top, so the barrier from that dip is higher.", "HSE06": 0.78, "HISS": 0.92, "r²SCAN": 0.65}]}]}